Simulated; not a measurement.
{"formula": "La6RuRhIn2", "space_group": "R-3", "property": "optical response and colour of a metal", "method": {"name": "r²SCAN", "program": "dft", "known_error": "In our tests on 21 metals, its reflectance near 633 nm missed the measured one by 4 percentage points in the median, but by 19 to 28 in copper, TiN and AuAl₂, and in an earlier test by 38 in VN."}, "notes": ["The spectrum is that of independent particles, without local fields or spin–orbit coupling. The free electrons' damping isn't calculated, but taken as 0.1 eV. The transitions between bands are smeared by 0.1 eV, and their lifetimes, which would smooth peaks and dips, are left out.", "A reflectance is a flat surface's at normal incidence, and the colour is that of its mirror reflection in daylight. They and ε are means over polarisations. The film is free-standing and has that mean ε, and the sunlight is AM1.5G. The sphere is far smaller than the wavelength, and a value for a range is a mean over photon energy. The dip is the lowest clear local minimum from 390 to 750 nm, and its place is only rough.", "r²SCAN misplaces the f levels of La, so the transitions from or to them are unreliable.", "The lowest plasmon is taken as the first energy at which ε₁ rises through zero with an ε₂ under 2, or under 5 if that zero is sharp. The strongest peak of energy loss can lie far higher. Over 8 eV ε₁ often grazes zero, so the plasmon can be many eV wide, and another zero could have counted. Its energy hasn't been tested against measurement."], "structure": {"cell": {"a": 7.817, "c": 18.498}, "sites": [["La", "18f", 0.0037, 0.4324, 0.7497], ["Ru", "3a", 0, 0, 0], ["Rh", "3b", 0, 0, 0.5], ["In", "6c", 0, 0, 0.2507]], "relaxed_in": "r²SCAN", "starting_structure": "a calculated one from the Alexandria database"}, "values": {"unscreened_plasma_energy_of_free_electrons_eV": 2.31, "least_unscreened_plasma_energy_over_polarisations_eV": 2.26, "polarisation_of_plasmon_and_onset": "none, as they are those of the mean ε", "lowest_plasmon_eV": 10.98, "interband_onset_eV": null, "reflectance_percent": {"450 nm": 47, "550 nm": 59, "633 nm": 59, "650 nm": 59}, "permittivity_at_633_nm": {"ε1": -3.8, "ε2": 22}, "dip_in_reflectance": {"wavelength_nm": 430, "reflectance_percent": 45}, "interband_ε2": {"0.5 eV": 65, "0.75 eV": 54, "1 eV": 39, "1.25 eV": 29, "1.5 eV": 27, "2 eV": 22, "3 eV": 11, "5 eV": 7.2}, "plasmonic_quality_−ε1/ε2_at_633_nm": 0.17, "colour_CIELAB": {"L*": 81, "a*": -2, "b*": 10, "C*": 10}, "sunlight_absorbed_by_an_opaque_piece_percent": 42, "daylight_through_a_10_nm_film_percent": 26, "width_of_hyperbolic_range_eV": 0.0, "absorption_of_a_small_sphere_in_water_um2_per_um3": {"400 to 700 nm": 19, "700 to 1350 nm": 5.1}, "mean_interband_ε2_from_800_to_2500_nm": 42}, "ground_state": {"method": "r²SCAN", "program": "dft", "energy_above_hull_meV_per_atom": 58, "magnetic_order": "none"}, "notes_on_the_results": {"notes": ["The mean ε₁ first rises through zero at 0.27 eV, but with an ε₂ of 88 that is too damped to count as a plasmon. The lowest zero that is sharp, or has little loss, is the plasmon at 10.98 eV.", "The mean ε₂ of the transitions between bands is already over 1 at 0.3 eV, the lowest energy that is looked at, so no onset is given. A clear window, in which it stays under 1 just above the plasmon, is looked for only where the plasmon lies under 5 eV.", "At 633 nm, by axis, ε is −5.9 + 22i across c and 0.31 + 22i along c. Depending on the polarisation, it reflects 61% across c and 55% along c, a contrast of 6 points.", "The absorption of a small sphere of it in water has no strong, clear peak between 0.5 and 5 eV, but rises to 73 μm² per μm³ by 5 eV. The sphere's plasmon needs ε₁ near −3.5 and a small ε₂.", "From 1.43 eV to 1.97 eV, ε₁ is negative for one polarisation and positive for another, and that is the widest of several such stretches. But to count as hyperbolic it has to be larger in size than ε₂ in both, and no such range is 0.05 eV wide. Within that stretch it comes nearest at 1.64 eV, where ε is −3.9 + 26i across c and 3.4 + 21i along c.", "The remaining notes are on the crystal's structure and ground state.", "The crystal's relaxation began in space group P-1 with 10 atoms in the primitive cell, and ended within 0.03 Å of the higher symmetry of space group R-3."]}, "run_times": {"this_property": ["r²SCAN single point with independent-particle optics (10 atoms, 6×6×6 k-mesh, 234 bands, k·p interpolation between the k-points): 10 min on 4 vCPUs (Intel Xeon)."]}}